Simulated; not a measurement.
{"formula": "CrF3", "space_group": "P4/mbm", "property": "refractive index and optical absorption", "method": {"name": "r²SCAN+U by independent particles, moved to HSE06's gap, without excitons, local fields, phonons or spin–orbit coupling", "program": "dft", "known_error": "We have no test on magnets, and in our tests on 54 other crystals with direct gaps over 1.2 eV, it missed the refractive index measured below the gap by 3% on average."}, "notes": ["In a magnet one shift for all transitions is crude, and those within an ion's own shell, which colour many such crystals, are missing.", "The onsets share the error of HSE06's gap. In our tests on 44 magnetic insulators of 3d metals, HSE06 missed the measured gap, mostly an edge of absorption, by 0.7 eV on average, and was usually too wide.", "The remaining notes are on the crystal's structure and ground state.", "In our tests on five chlorides and bromides, the gap in r²SCAN with a U was up to 1.5 eV too narrow. We have tested no fluoride, whose gap may be several eV too narrow.", "r²SCAN+U can choose the wrong magnetic order, or give one to a crystal that really has none."], "values": {"refractive_index_at_long_wavelengths": 1.53, "electronic_permittivity": 2.36, "refractive_index_at_589_nm": 1.55, "refractive_index_at_589_nm_by_polarisation": {"across c": 1.55, "along c": 1.54}, "birefringence_at_long_wavelengths": 0.006, "birefringence_at_589_nm": 0.007, "abbe_number": 52, "onset_of_direct_absorption_at_1_per_μm_eV": 5.42, "onset_above_band_gap_eV": 0.35, "onset_of_direct_absorption_at_10_per_μm_eV": 6.83, "direct_absorption_at_589_nm_per_μm": 0, "efficiency_of_an_ideal_solar_cell_0.5_μm_thick_by_direct_absorption_percent": 0.0}, "measured": ["Measured on CrF3 (R-3c): refractive index 1.568 (at 589 nm, in the basal plane).", "Measured on CrF3 (R-3c): refractive index 1.582 (at 589 nm, along c).", "Measured on CrF3 (R-3c): refractive index 1.582 (at 589 nm, greatest principal value).", "Measured on CrF3 (R-3c): refractive index 1.568 (at 589 nm, middle principal value)."], "structure": {"cell": {"a": 5.25, "c": 3.806}, "sites": [["Cr", "2a", 0, 0, 0], ["F", "2b", 0, 0, 0.5], ["F", "4g", 0.1914, 0.6914, 0]], "relaxed_in": "r²SCAN+U (U = 1 eV on Cr)", "starting_structure": "a guess, made by putting other elements into another crystal's structure, and relaxing or resizing it with learned potentials"}, "ground_state": {"method": "r²SCAN+U", "program": "dft", "energy_above_hull_meV_per_atom": 22, "magnetic_order": "antiferromagnetic"}, "notes_on_the_results": {"notes": ["Every transition is moved up by 1.78 eV, which makes the least direct gap 5.07 eV, as in HSE06. That is also its band gap.", "The transition across r²SCAN+U's least direct gap is forbidden or nearly so: its Kane energy 2|p|²/m is under 0.01 eV. The first transition at that point whose mean Kane energy is 1 eV or more lies 2.50 eV higher.", "Direct absorption that is under 1 per μm, but can still matter in a thick piece, begins at the least direct gap of 5.07 eV.", "Some polarisation reaches 1 per μm at 5.38 eV, and at 5.56 eV all of them do, a spread of 0.18 eV. By axis, it is first reached at 5.38 eV across c and 5.56 eV along c.", "Up to 12 eV, the mean ε₂, smoothed by 0.1 eV, has peaks of 0.17 at 5.8 eV, 2.5 at 7.0 eV, 1.4 at 8.4 eV and 6.0 at 10.0 eV.", "The remaining notes are on the crystal's structure and ground state.", "The crystal lies 22 meV per atom above another structure of this formula, a measured one (COD 2102652) in space group R-3c."]}, "run_times": {"this_property": ["HSE06 single point (16 atoms, 32 k-points, spin-polarised): 14 s on 16 vCPUs (AMD EPYC).", "r²SCAN+U single point with independent-particle optics (16 atoms, 245 k-points, 137 bands, k·p interpolation between the k-points, spin-polarised): 38 s on 16 vCPUs (AMD EPYC).", "r²SCAN+U single point with independent-particle optics (16 atoms, 245 k-points, 1 k-point for the optics, 45 empty bands, spin-polarised): 12 s on 16 vCPUs (AMD EPYC).", "Together these used 17 vCPU-minutes."]}}